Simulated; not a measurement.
{"formula": "Ca3Au4In4", "space_group": "Immm", "property": "orbital make-up of the electronic states", "method": {"name": "r²SCAN, with Löwdin's projections of the states", "program": "our DFT code", "known_error": "In our tests on 61 crystals, our DFT code and VASP agreed within 0.05 eV on a centre and 1 point on a share nine times in ten, but another choice of orbitals often changes a share by 10 to 60% of itself, and typically moves a centre by 0.1 eV, or by 0.3 for an early metal's d and 0.7 for a metal's p."}, "notes": ["Our DFT code projects the states on free atoms' orbitals, made orthogonal by Löwdin's method, and our own script averages over energy, so counts and shares are approximate.", "A shell's centre is the mean energy of the middle 80% of its filled states, over all its element's atoms, and its marks are the means around their 10% and 90% points. Its count includes its share of the bonds, so a formally empty shell has one too.", "Energies are from the Fermi level, and states are counted down to −12 eV, or −17 for In 5s and In 5p. A shell may have gaps between its marks, so its centre is a mean and needn't be a level. Weight in a distant band can pull a mark far out, and the centre too.", "Densities of states are of both spins, and are converged to about 5%, except beside narrow peaks and in dips. Those at the Fermi level are averaged over about 0.1 eV, so beside a steep edge they take in its tail.", "The rest of the states lies in shells that aren't named, such as most elements' outer s, or in no orbital, as between the atoms. Most metals' empty p shells aren't projected on, so their neighbours' counts and shares take in part of that weight.", "The empty d shell of Ca is projected on for the shares, and not for the counts.", "The d shell of Ca is wide enough to take in part of the neighbours' states, so its weight at the Fermi level can be too high.", "These states are calculated without spin–orbit coupling, which would split Au 5d and In 5p."], "structure": {"cell": {"a": 4.4, "b": 7.824, "c": 15.221}, "sites": [["Ca", "2a", 0, 0, 0], ["Ca", "4j", 0.5, 0, 0.3794], ["Au", "4h", 0, 0.1864, 0.5], ["Au", "4i", 0, 0, 0.2211], ["In", "8l", 0, 0.301, 0.3291]], "relaxed_in": "r²SCAN", "starting_structure": "a calculated one from the Alexandria database"}, "values": {"filled_shells": {"Au 5d": {"electrons_per_atom": 9.7, "centre_eV": -4.96, "lower_mark_eV": -5.8, "upper_mark_eV": -4.0}, "In 5s": {"electrons_per_atom": 1.4, "centre_eV": -5.64, "lower_mark_eV": -8.6, "upper_mark_eV": -1.4}, "In 5p": {"electrons_per_atom": 2.5, "centre_eV": -2.97, "lower_mark_eV": -6.7, "upper_mark_eV": -0.4}}, "states_at_the_fermi_level_per_eV_per_atom": 0.43, "mean_states_per_eV_per_atom_in_ranges_from_the_fermi_level": {"−1.5 to 0 eV": 0.39, "−0.3 to 0 eV": 0.42, "0 to 0.3 eV": 0.42, "0 to 1.5 eV": 0.4}, "shares_at_the_fermi_level_percent": {"In 5p": 40, "Ca 3d": 25, "In 5s": 5, "Au 5d": 5, "the rest": 25}, "states_at_the_fermi_level_per_eV_per_atom_of_its_element": {"Ca 3d": 0.39, "Au 5d": 0.06, "In 5s": 0.062, "In 5p": 0.47}}, "ground_state": {"method": "r²SCAN", "program": "our DFT code", "energy_above_hull_meV_per_atom": 14, "magnetic_order": "none"}, "notes_on_the_results": {"notes": ["Within 1.5 eV of the Fermi level the density of states, per eV and atom and averaged over about 0.1 eV, is highest (0.54) at +0.45 eV. Within 1.5 eV of the Fermi level it is lowest (0.29) at the lower end of that range."]}, "run_times": {"this_property": ["Our DFT code, r²SCAN single point with density of states, 2 runs (11 atoms, 9×9×9 k-mesh, 16×16×16 k-mesh for the density of states): 76 to 83 s each on 16 vCPUs (AMD EPYC).", "Of these, the runs added for the analysis of the shells (methods run: r²SCAN) used 22 vCPU-minutes.", "Of these, the runs added for the analysis of the Fermi level (methods run: r²SCAN) used 20 vCPU-minutes.", "A calculation may also rest on runs that weren't added for it."]}}